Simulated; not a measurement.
{"formula": "EuLuSi4N7", "space_group": "P6_3mc", "property": "refractive index and optical absorption", "method": {"name": "r²SCAN by independent particles, moved to HSE06's gap, without excitons, local fields, phonons or spin–orbit coupling", "program": "dft", "known_error": "We have no test on magnets, and in our tests on 54 other crystals with direct gaps over 1.2 eV, it missed the refractive index measured below the gap by 3% on average."}, "notes": ["The onsets share the error of HSE06's gap. In our tests on three rock-salt chalcogenides of divalent europium, HSE06's gap was 1 to 1.5 eV narrower than the measured one, and we have no test on its other compounds.", "The remaining notes are on the crystal's structure and ground state.", "r²SCAN can make the volume of a compound of divalent Eu 5% too small.", "r²SCAN puts europium's filled 4f states too high, so the real gap may be much wider than r²SCAN's.", "r²SCAN can choose the wrong magnetic order, or give one to a crystal that really has none."], "caution": "Some of these results are doubtful; see the notes after them.", "values": {"refractive_index_at_long_wavelengths": 2.13, "electronic_permittivity": 4.54, "refractive_index_at_589_nm": 2.19, "refractive_index_at_589_nm_by_polarisation": {"across c": 2.18, "along c": 2.21}, "birefringence_at_long_wavelengths": 0.015, "birefringence_at_589_nm": 0.025, "abbe_number": null, "onset_of_direct_absorption_at_1_per_μm_eV": 2.83, "onset_above_band_gap_eV": 0.13, "onset_of_direct_absorption_at_10_per_μm_eV": 4.26, "direct_absorption_at_589_nm_per_μm": 0, "efficiency_of_an_ideal_solar_cell_0.5_μm_thick_by_direct_absorption_percent": 6.3}, "structure": {"cell": {"a": 5.968, "c": 9.724}, "sites": [["Eu", "2b", "1/3", "2/3", 0], ["Lu", "2b", "1/3", "2/3", 0.3694], ["Si", "2a", 0, 0, 0.4442], ["Si", "6c", 0.1735, 0.8265, 0.6788], ["N", "2a", 0, 0, 0.2533], ["N", "6c", 0.1544, 0.8456, 0.5041], ["N", "6c", 0.4899, 0.5101, 0.732]], "relaxed_in": "r²SCAN", "starting_structure": "a guess, made by putting other elements into another crystal's structure, and relaxing or resizing it with learned potentials"}, "ground_state": {"method": "r²SCAN", "program": "dft", "energy_above_hull_meV_per_atom": 0, "magnetic_order": "ferromagnetic", "kind_of_order_is_decided_in_this_method": false}, "notes_on_the_results": {"notes": ["Every transition is moved up by 1.79 eV, which makes the least direct gap 2.70 eV, as in HSE06. That is also its band gap.", "The transition across r²SCAN's least direct gap, at Γ, is forbidden or nearly so: its Kane energy 2|p|²/m is under 0.01 eV. No transition at that point up to 3.0 eV higher has a mean Kane energy of 1 eV.", "Some polarisation reaches 1 per μm at 2.78 eV, and at 2.94 eV all of them do, a spread of 0.16 eV. By axis, it is first reached at 2.94 eV across c and 2.78 eV along c.", "Up to 10 eV, the mean ε₂, smoothed by 0.1 eV, has a peak of 0.97 at 4.3 eV.", "The mean index rises by 0.0588 from 656 to 486 nm, for an Abbe number of 20.2, which doesn't count, since the crystal absorbs at or near those wavelengths.", "Sunlight (AM1.5G) offers 4.0 mA/cm² above the band gap of 2.70 eV, of which a film 500 nm thick on a mirror, with no reflection at its front, absorbs 2.9. With only the radiative loss of a perfect absorber with that gap, a film's efficiency would be 6.3%. That is as uncertain as the absorption near the edge.", "The shift exceeds the gap that it corrects, so the strength of the absorption near the edge is uncertain. Where that absorption is strong, the index is uncertain too, even at long wavelengths. In a magnet one shift for all transitions is crude, and those within an ion's own shell, which colour many such crystals, are missing. r²SCAN misplaces the f levels of Eu, so the transitions from or to them are unreliable.", "The remaining notes are on the crystal's structure and ground state.", "The magnetic order is undecided, since the lowest states are too close to rank with confidence.", "The gap depends on the order: in r²SCAN and on the same k-points, another state, with opposed spins and no net moment, has a gap that is 0.11 eV wider."]}, "run_times": {"this_property": ["HSE06 single point with band energies (26 atoms, 48 k-points, bands at 4 k-points, spin-polarised): 3.2 min on 16 vCPUs (Intel Xeon).", "r²SCAN single point with independent-particle optics (26 atoms, 196 k-points, 203 bands, k·p interpolation between the k-points, spin-polarised): 2.1 min on 16 vCPUs (Intel Xeon).", "r²SCAN single point with independent-particle optics (26 atoms, 196 k-points, 1 k-point for the optics, 67 empty bands, spin-polarised): 75 s on 16 vCPUs (Intel Xeon).", "Together these used 1.8 vCPU-hours."]}}